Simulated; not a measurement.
{"formula": "Ca2VPt4Ge3", "space_group": "P-4m2", "property": "magnetic moments under pressure", "method": {"name": "r²SCAN, from cells of slightly less and more volume with the shape and atoms relaxed, at 0 K", "program": "dft", "known_error": "In our tests of r²SCAN on three strongly magnetic metals, the net moment's fall with pressure was within 12% of the measured one in two of them, but three times too small in YFe₂, and in 29 crystals whose d ln m/d ln V was 1 or more, another meta-GGA found no magnetic order in half, and typically differed by a factor of two in the rest."}, "notes": ["The values leave out spin–orbit coupling.", "The remaining notes are on the crystal's structure and ground state.", "r²SCAN can give a metal moments that are too large, or that the real one lacks, and can choose the wrong order."], "caution": "The crystal's structure or ground state is in some doubt; see the notes after the results.", "values": {"log_moment_slope_with_log_volume": 1.67, "hydrostatic_bulk_modulus_GPa": 119}, "structure": {"cell": {"a": 4.119, "c": 10.834}, "sites": [["Ca", "2g", 0, 0.5, 0.254], ["V", "1a", 0, 0, 0], ["Pt", "1c", 0.5, 0.5, 0.5], ["Pt", "1d", 0, 0, 0.5], ["Pt", "2g", 0, 0.5, 0.8627], ["Ge", "1b", 0.5, 0.5, 0], ["Ge", "2g", 0, 0.5, 0.6383]], "relaxed_in": "r²SCAN", "starting_structure": "a calculated one from the Alexandria database"}, "ground_state": {"method": "r²SCAN", "program": "dft", "energy_above_hull_meV_per_atom": 45, "magnetic_order": "antiferromagnetic"}, "notes_on_the_results": {"notes": ["With 2% less and more volume (steps of 0.02 in ln V), and the shape and atoms relaxed, in the same magnetic order, the pressure changes by +2.55 and −2.23 GPa, which is a bulk modulus of 119 GPa. Each 1% of volume changes a by 0.49% and c by 0.02%.", "The integral of the spin density's size, which is 0.26 μB per atom, changes by −3.28% when squeezed and by +3.42% when stretched, so d ln m/d ln V is 1.67.", "The remaining notes are on the crystal's structure and ground state.", "A non-collinear magnetic order, of which none was calculated, is likely to be lower.", "In its magnetic order, a distortion strains the crystal by up to 0.3%, which is averaged out in the structure that is given."]}, "run_times": {"this_property": ["r²SCAN relaxation in a fixed cell, 8 runs (40 atoms, 144 k-points, spin-polarised): from 3.4 min (3 steps) to 18 min (4 steps) on 16 vCPUs, summing to 61 min."]}}